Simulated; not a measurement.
{"formula": "Co2SiO4", "space_group": "Imma", "property": "magnetic ground state among collinear orders", "method": {"name": "r²SCAN+U (U = 2.3 eV on Co)", "program": "dft", "known_error": "On oxides and halides with a U in our tests, it told rightly whether a magnet has a net moment or is an antiferromagnet in 158 of 184, missed measured ordered moments by 0.3 μB on average, and gave an order to 10 of 11 that really have none. Its competing phases and elements may have used any of our builds. Put on one zero, their energies agreed within 0.13 meV per atom in nine of ten, but about one magnetic run in fifty ended in another state."}, "notes": ["The moments are spins alone, and a site's is that within a sphere whose radius is about 0.4 of its atom's shortest bond.", "A label such as Co1 counts that element's sites, in the structure's order.", "The measured crystal that matches it was made under high pressure, and may be only metastable at normal pressure.", "A real form can lie above another if it is made at high pressure or temperature. DFT can also misrank two forms, as r²SCAN puts rutile above anatase, and hcp Co above bcc.", "In our tests on oxides, the gap in r²SCAN with a U missed measured ones by 0.5 eV on average, and was about as often too wide as too narrow."], "caution": "Some of these results are doubtful; see the notes after them.", "structure": {"cell": {"a": 5.762, "b": 11.542, "c": 8.33}, "sites": [["Co", "4a", 0, 0, 0], ["Co", "4e", 0, 0.25, 0.0274], ["Co", "8g", 0.25, 0.624, 0.25], ["Si", "8h", 0, 0.1214, 0.3837], ["O", "4e", 0, 0.25, 0.2854], ["O", "4e", 0, 0.25, 0.7813], ["O", "8h", 0, 0.014, 0.2562], ["O", "16j", 0.2353, 0.1229, 0.4934]], "relaxed_in": "r²SCAN+U (U = 2.3 eV on Co)", "starting_structure": "a measured one from the Crystallography Open Database"}, "values": {"magnetic_order": "antiferromagnetic", "kind_of_order_is_decided_in_this_method": true, "net_moment_μB_per_formula_unit": 0.0, "site_moments_μB": {"Co1": [2.62, -2.62], "Co2": [2.6, -2.6], "Co3": [2.59, -2.59], "O2": [0.06, -0.06], "O3": [0.08, -0.08], "O4": [0.09, -0.09, 0.03, -0.03]}, "list_of_orders": [{"order": "the ground state's order (spins opposed in half of the Co1–Co2 pairs at 2.89 Å, none of the Co1–Co3 pairs at 2.91 Å, all of the Co3–Co3 pairs at 4.10 Å, none of the Co2–Co2 pairs at 4.70 Å and none of the Co1–Co1 pairs at 5.07 Å)", "energy_meV_per_magnetic_atom": -10.3}, {"order": "spins opposed in half of the Co1–Co2 pairs at 2.89 Å, none of the Co1–Co3 pairs at 2.91 Å, all of the Co3–Co3 pairs at 4.10 Å, all of the Co2–Co2 pairs at 4.70 Å and none of the Co1–Co1 pairs at 5.07 Å", "energy_meV_per_magnetic_atom": -10.2}, {"order": "spins opposed in none of the Co1–Co2 pairs at 2.89 Å, half of the Co1–Co3 pairs at 2.91 Å, all of the Co3–Co3 pairs at 4.10 Å, none of the Co2–Co2 pairs at 4.70 Å and none of the Co1–Co1 pairs at 5.07 Å", "energy_meV_per_magnetic_atom": -8.6}, {"order": "parallel spins", "energy_meV_per_magnetic_atom": 0}]}, "ground_state": {"method": "r²SCAN+U", "program": "dft", "energy_above_hull_meV_per_atom": 23}, "notes_on_the_results": {"notes": ["By their coarse meshes of k-points, the list's energies can be several meV off.", "The crystal lies 23 meV per atom above another structure of this formula, one from the Materials Project in space group Pnma.", "Spins are opposed in half of the Co1–Co2 pairs at 2.88 Å and in half at 2.91 Å. The pairs that O bridges at over 140° are Co–O–Co at 4.09 Å (165 to 166°), all opposed.", "This is the lowest state found from 41 collinear starts. The list's distances and energies, per Co, are from rougher runs with fewer k-points, on the structure relaxed from parallel spins. With the two compared states relaxed and with the full k-points, this state lies 10.7 meV per Co below parallel spins. The list leaves out further states, from −7.7 up.", "The electrons with a U may settle in several states, and this is the lowest that a search found in this cell. The orbitals with a U have less symmetry than the starting structure, and the atoms were free to follow. A run that starts from free atoms' orbitals, with high parallel spins, ends instead in another insulating state. That lies 3 meV per atom above the lowest state that a search of the orbitals finds, with both on a starting guess that a learned potential had relaxed and DFT hadn't."]}}